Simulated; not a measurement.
{"formula": "CsCuUS3", "space_group": "Cmcm", "property": "lattice thermal conductivity", "of": {"temperature_K": 600}, "method": {"name": "the phonons' Boltzmann equation with three-phonon, four-phonon and isotope scattering but none by spins, and wave-like tunnelling between branches, on forces from r²SCAN+rVV10", "program": "The DFT code, phono3py 4.13 and FourPhonon 1.3, with our own scripts for the force constants", "known_error": "In our tests near 300 K, some in PBEsol, crystals that were too anharmonic for this method or had imaginary modes came out at 0.3 to 4 times the measured value."}, "notes": ["The forces are those of the ferromagnetic state that was calculated, at 0 K. Heat that the spins carry is left out, and so is their scattering of phonons. That scattering would lower the lattice's part, above all where the spins are disordered. In our test at 300 K, MnF₂, MnO and MnTe, and NiO and Fe₂O₃ with a U, came out at 0.7 to 1.4 times their measured conductivities, but Cr₂O₃ at 3.4 times.", "An element's sites are numbered in the order in which the structure lists them.", "Wavevectors q are in the reciprocal axes of the conventional cell. After ≡ comes the shortest equivalent one.", "The vibrations are calculated without spin–orbit coupling, which can shift them with such heavy atoms.", "The remaining notes are on the crystal's structure and ground state.", "A partly filled 5f shell has several states in r²SCAN, and a calculation can end in one that is up to 0.1 eV per atom above the lowest, with another gap and another ranking of the magnetic orders.", "The ground state's moments on uranium are the spins alone, without the orbital moments that spin–orbit coupling brings. The real moments on uranium, and their order, may be quite different, or they may vanish.", "r²SCAN puts the filled 5f levels of uranium too high and the empty ones too low, so the real gap may be much wider than r²SCAN's.", "r²SCAN+rVV10 can choose the wrong magnetic order, or give one to a crystal that really has none."], "caution": "Some of these results are doubtful; see the notes after them.", "structure": {"cell": {"a": 3.979, "b": 15.177, "c": 10.36}, "sites": [["Cs", "4c", 0, 0.2606, 0.25], ["Cu", "4c", 0, 0.5364, 0.25], ["U", "4a", 0, 0, 0], ["S", "4c", 0, 0.9495, 0.25], ["S", "8f", 0, 0.3843, 0.5613]], "relaxed_in": "r²SCAN+rVV10", "starting_structure": "a measured one from the Crystallography Open Database"}, "values": {"conductivity_W_per_m_K": null}, "ground_state": {"method": "r²SCAN+rVV10", "program": "dft", "energy_above_hull_meV_per_atom": 0, "magnetic_order": "ferromagnetic", "kind_of_order_is_decided_in_this_method": false}, "notes_on_the_results": {"notes": ["The conductivity isn't settled, since in displacements as large as thermal motion's at 600 K the cubic forces are 32.8% of the harmonic ones, and we trust force constants of the lattice at rest only up to 30%. Its phonons' widths are on average 4.5% of their frequencies. The fitted force constants give no imaginary phonon.", "The solution itself came to 1.28 W/(m K), as a mean over directions. That and the figures below may be far off, and count as no values. In our tests, crystals that were too anharmonic mostly came out at 0.4 to 0.9 times their measured conductivities, but CuI at 4 times. The force constants were fitted to the forces in 118 randomly displaced supercells, with Born charges found by perturbation theory with PBEsol+U, on the crystal as relaxed in that, with a U of 4 eV on uranium.", "By direction, the solution came to 1.81 W/(m K) along a, 0.56 along b and 1.46 along c.", "The heat capacity is 1.56 MJ/(m³ K). In displacements as large as classical thermal motion's, the cubic forces are 33% of the harmonic ones. The strongest bonds set that figure, which says little of a loosely held atom. Over all the modes, most of which carry little heat, the phonons' widths are on average 4.5% of their frequencies, and would be 2.7% without four-phonon scattering. Four-phonon collisions make 16% of the scattering of those that carry the heat.", "Half of the heat is carried by phonons below 44 cm⁻¹, and nine tenths below 87, in a spectrum that reaches 327 and whose widest gap runs from 136 to 196. Half is carried by free paths of over 11 nm, in modes that hold 2.0% of the heat capacity. Half is carried by phonons that are faster than 1.7 km/s, and half by those that live longer than 6.9 ps. These medians follow whichever modes still carry the heat, so more scattering can raise them. Those figures are of the mean over directions. In the worst one, half of the heat is carried by modes that hold 0.32% of the heat capacity, and the carriers' velocities have a median component that way of 1.2 km/s, and their lifetimes a median of 9.9 ps. In the best, those are 1.9%, 1.3 km/s and 6.4 ps.", "By frequency, in steps of 20 cm⁻¹ from zero, the shares of the heat are 12, 32, 24, 18, 8 and 3%, with 4% above 120. By branch, counted from the lowest at each wavevector, the first 6 carry 13, 18, 26, 9, 5 and 3%, and the other 30 together 27%.", "These are the 8 modes with the largest shares of the heat on this mesh of 750 wavevectors, each with its number of equivalent wavevectors, its frequency, speed and lifetime, and their joint share: branch 3 at q = (0, 0, 1/5), ×2, 29 cm⁻¹, 3.9 km/s, 20 ps, 2.2%; branch 3 at q = (0, 1/5, 1/5), ×4, 31 cm⁻¹, 3.7 km/s, 14 ps, 2.1%; branch 3 at q = (1/15, 1/5, 1/5), ×8, 36 cm⁻¹, 3.2 km/s, 10 ps, 1.9%; branch 3 at q = (1/15, 0, 0), ×2, 22 cm⁻¹, 3.9 km/s, 22 ps, 1.9%; branch 3 at q = (1/15, 0, 1/5), ×4, 34 cm⁻¹, 3.4 km/s, 14 ps, 1.7%; branch 3 at q = (0, 1/5, 0), ×2, 13 cm⁻¹, 2.9 km/s, 50 ps, 1.7%; branch 3 at q = (1/15, 1/5, 0), ×4, 25 cm⁻¹, 3.6 km/s, 13 ps, 1.6%; branch 2 at q = (0, 0, 1/5), ×2, 14 cm⁻¹, 2.2 km/s, 45 ps, 1.6%. The modes nearest Γ also stand for the longer waves that the mesh misses, so their shares, and those of the lowest frequencies, depend on the mesh. The four-phonon rates are sampled at random, so the lifetime and share of a mode that is scattered mostly that way can be far off.", "It would be 26% higher without four-phonon scattering, the same with one isotope of each element, and 4% lower by relaxation times, which treat every collision as resisting the flow. Tunnelling between modes gives 8% of it, or 0.10 W/(m K), which is left out of the shares of the heat above. Our own correction for the longest sound waves, which phono3py's mesh samples poorly, gives 9% of the conductivity. In grains of 100 nm, whose walls scatter every phonon, it is 1.07 W/(m K), or 84% as much. That includes 0.10 W/(m K) of tunnelling, which was calculated again with the walls' scattering added to the modes' widths. Of the heat in those grains, tunnelling aside, half is carried below 49 cm⁻¹ and nine tenths below 95, and the lowest three branches carry 50%. With tunnelling, the conductivity within such a grain is 1.55 W/(m K) along a, 0.45 along b and 1.22 along c. Tunnelling isn't calculated again for the mean values without four-phonon scattering and with one isotope of each element, but is held at 0.10 W/(m K).", "By the fitted force constants, the lowest optical mode at Γ is 48 cm⁻¹, with 45% of its kinetic energy on Cs and 44% on U; and the lowest mode of the waves that double the cell, at the zone-boundary point q = (1, 0, 0) ≡ (0, 1, 0), is 28 cm⁻¹, moving the atoms mostly along c, with 64% of its kinetic energy on U, 21% on S (12% on S2) and 15% on Cu. Under 40 cm⁻¹ the fit can be off by tens of cm⁻¹, and can hide a weak instability. A mode can be low because its atoms are heavy, so these shares needn't show which atom is held most loosely.", "At 600 K its phonons are strongly damped. Heat then also shifts their frequencies, which is left out, and can change the value by a third or more.", "Its harmonic spectrum, by frozen waves, isn't settled, since in the runs for the forces the crystal didn't keep the energy or the gap with which it relaxed. So its stability isn't known, and the same may have spoilt the numbers here.", "The remaining notes are on the crystal's structure and ground state.", "The magnetic order is undecided, since the states that were compared may fill their orbitals differently."]}, "run_times": {"this_property": ["Drawing of randomly displaced supercells: 1 s on 4 vCPUs (Intel Xeon).", "r²SCAN+rVV10 single point, 122 runs (spin-polarised): from 86 s (36 atoms, 3×3×3 k-mesh) to 18 min (60 atoms, 36 k-points) on 16 vCPUs, summing to 17 h.", "PBEsol+U single point, 6 runs (12 atoms, spin-polarised): from 19 s (20 k-points, light settings) to 2.3 min (45 k-points) on 4 vCPUs (AMD EPYC), summing to 5.5 min.", "PBEsol+U single point (12 atoms, 45 k-points, spin-polarised): 95 s on 16 vCPUs (AMD EPYC).", "PBEsol+U search for the lowest filling of the orbitals, 3 runs (12 atoms, 10 k-points, spin-polarised, light settings): 20 s to 3.7 min each on 4 vCPUs (AMD EPYC), summing to 5.5 min.", "PBEsol+U relaxation (12 atoms, 48 k-points, spin-polarised, 6 steps): 3.5 min on 4 vCPUs (AMD EPYC).", "PBEsol+U relaxation, 3 runs (12 atoms, spin-polarised): from 36 s (45 k-points, 2 steps) to 91 s (45 k-points, 6 steps) on 16 vCPUs (AMD EPYC), summing to 3.3 min.", "PBEsol+U single point with band energies, 2 runs (12 atoms, 120 k-points, spin-polarised): 28 s (bands at 21 k-points) and 42 s (bands at 83 k-points) on 16 vCPUs (AMD EPYC).", "PBEsol+U DFPT permittivity and Born charges with their ground state (12 atoms, 60 k-points, 320-point k-mesh for the field's response in a reduced basis, spin-polarised): 4.1 min on 32 vCPUs (AMD EPYC).", "phono3py and FourPhonon, phonon Boltzmann transport with three-phonon scattering and randomly sampled four-phonon processes, after a fit of force constants to given forces (12 atoms, 750 three-phonon q-points): 3.4 min on 16 vCPUs (AMD EPYC).", "Together these used 273 vCPU-hours."]}}